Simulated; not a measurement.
{"material": "amorphous Al₅₂Zr₂₀Si₁₉Mg₉ oxide", "nominal_atomic_percent": {"Al": 19.62, "Mg": 3.4, "O": 62.26, "Si": 7.17, "Zr": 7.55}, "how_its_cells_were_made": "The learned potential PET-MAD-S 1.6 cooled 6 melts of about 102 atoms (starting temperature 3000 to 3500 K) at 66 to 77 K/ps, with its pressure corrected to DFT's, to 45% of their starting temperature, and then to 300 K in a few ps. VASP, in r²SCAN+rVV10 without spin, then relaxed each glass's atoms and volume at 0 K. Springs kept the hot anions from pairing. So fast a quench leaves more disorder than a real glass has, and the composition may really crystallise or unmix.", "cell": "Number 3 of 6. One cell's values scatter about the glass's.", "atoms_in_the_cell": {"Al": 20, "Mg": 3, "O": 65, "Si": 8, "Zr": 8}, "structure": {"method": "A learned potential's quench, last relaxed in r²SCAN+rVV10 by our DFT code.", "cubic_cell_side_angstrom": 10.666, "positions_angstrom": {"Al": [[7.78, 4.14, 0.94], [1.91, 3.08, 7.26], [10.31, 1.83, 4.08], [5.51, 1.17, 1.55], [2.85, 7.57, 7.82], [9.69, 0.15, 2.04], [5.64, 9.05, 3.01], [4.72, 6.08, 3.7], [3.09, 8.43, 4.7], [0.24, 0.59, 10.01], [2.88, 1.16, 5.44], [9.07, 9.81, 5.08], [4.31, 3.42, 5.24], [8.79, 7.05, 6.16], [1.04, 9.97, 4.61], [3.22, 2.23, 10.26], [10.63, 9.41, 7.83], [4.36, 3.94, 1.64], [6.5, 6.96, 10.63], [0.25, 2.84, 1.06]], "Mg": [[9.97, 6.04, 0.73], [9.93, 4.31, 6.13], [4.21, 9.53, 0.16]], "O": [[1.47, 1.91, 0.12], [7.87, 10.19, 6.46], [6.28, 9.94, 4.34], [7.53, 3.37, 9.93], [0.17, 3.2, 7.52], [7.5, 8.46, 10.44], [9.64, 4.09, 0.55], [8.12, 10.29, 1.62], [4.68, 1.58, 5.29], [6.36, 5.84, 4.14], [7.64, 5.93, 0.9], [4.48, 7.88, 3.79], [9.52, 10.25, 8.96], [3.56, 0.5, 9.69], [2.95, 6.46, 9.22], [8.61, 5.53, 5.14], [4.91, 3.65, 3.51], [6.12, 8.73, 8.26], [6.99, 8.05, 2.36], [5.0, 10.17, 1.84], [4.02, 2.19, 1.24], [0.13, 10.22, 0.81], [4.93, 7.63, 0.39], [6.11, 6.12, 9.11], [10.65, 9.68, 6.05], [3.8, 5.33, 4.98], [7.08, 6.74, 6.78], [2.84, 10.05, 5.2], [2.29, 4.98, 7.09], [3.75, 4.61, 0.06], [9.24, 8.01, 7.75], [4.48, 6.79, 7.33], [10.1, 1.8, 2.3], [0.98, 7.88, 8.25], [9.42, 7.89, 1.54], [10.05, 5.81, 9.34], [2.61, 1.17, 7.23], [8.32, 4.03, 7.36], [8.85, 0.95, 4.66], [7.96, 4.11, 2.79], [10.4, 3.52, 4.42], [1.18, 3.87, 2.21], [10.03, 5.71, 2.82], [6.92, 3.12, 4.86], [2.58, 8.7, 0.81], [6.51, 1.63, 2.97], [6.34, 1.04, 10.67], [1.19, 10.47, 8.74], [8.69, 8.06, 4.73], [1.68, 8.52, 3.65], [1.18, 1.08, 4.56], [2.67, 3.25, 8.83], [10.27, 9.9, 3.45], [9.82, 1.95, 10.02], [3.34, 9.23, 7.97], [2.45, 7.34, 5.97], [6.12, 3.62, 1.46], [5.11, 4.06, 6.78], [5.0, 2.91, 9.35], [1.29, 5.49, 4.49], [10.34, 6.13, 6.72], [6.94, 1.35, 8.21], [1.13, 6.66, 1.05], [3.96, 5.64, 2.22], [2.62, 2.98, 5.59]], "Si": [[0.43, 4.63, 3.41], [6.43, 2.19, 9.53], [2.77, 0.0, 8.36], [10.39, 6.84, 8.16], [6.55, 3.29, 3.17], [8.05, 8.74, 1.27], [2.38, 5.71, 5.65], [5.94, 7.2, 7.86]], "Zr": [[3.13, 6.61, 0.56], [9.48, 3.63, 9.05], [4.06, 4.74, 8.63], [8.16, 6.35, 3.28], [7.6, 10.1, 8.43], [6.94, 4.7, 6.13], [0.88, 8.52, 1.78], [6.69, 0.94, 5.13]]}}, "density": {"method": "The volume that VASP's r²SCAN+rVV10 gave after the learned potential's quench.", "known_error": "It was 4% from the measured density (root mean square) in 45 oxide glasses and dense films.", "g_per_cm3": 3.57}, "thermal_conductivity": {"method": "Calculated by the harmonic theory of Allen and Feldman, in r²SCAN+rVV10 without spin, by our plane-wave PAW DFT code. That relaxed the cell's atoms again at its volume, to 0.003 eV/Å, and found its force constants by perturbation theory, at 500 eV and Γ. They were interpolated to 4×4×4 wavevectors, with the long-ranged forces of the Born charges. A mode's diffusivity sums its couplings to the others by the heat flux, and we gave that sum's delta function a Gaussian's standard deviation of 1.4 meV, which is four spacings of the lower half of the modes. The modes have Bose–Einstein statistics, and the structure is frozen at every temperature. Anharmonicity, the long free paths of sound waves, any electrons' heat and a film's interfaces are left out.", "known_error": "It usually reads low, and it failed its check on films. For about 55 bulk oxide glasses at room temperature, it gave a median 0.8 of the measured value, and 0.65 to 1.1 for eight in ten. About a quarter of those were measured as diffusivities, which we multiplied by our own heat capacities. For 19 oxide and nitride films the median was 0.8 too, but that range was 0.5 to 1.6, and it predicted the changes between one laboratory's films no better than assuming none. In–Zn and In–Ga–Zn oxides read 0.45 to 0.75, and no oxide of Hf or Zr could be checked. Other temperatures are nearly unchecked, and the cold values can be much lower still, as Si₃N₄'s was at 100 K.", "at_300_k_w_per_m_k": 1.1, "along_x_y_and_z_at_300_k_w_per_m_k": [1.03, 1.14, 1.11], "by_temperature_w_per_m_k": {"100 K": 0.461, "150 K": 0.697, "200 K": 0.874, "250 K": 1.0, "300 K": 1.1, "400 K": 1.22, "500 K": 1.29, "600 K": 1.33}}, "dielectric_response": {"method": "Perturbation theory in r²SCAN+rVV10 by our DFT code, on a shifted 2×2×2 mesh, with the ions' part from the harmonic modes at Γ. One soft mode can dominate that part in a cell.", "known_error": "These weren't themselves checked against measurements. In 356 oxide cells both constants were a median 2% above those of a method in VASP, whose static constant erred by about 25% against measured oxides. That one was 1.6 to 1.8 times too high for five of nine films with much La or Zr, and only 0.4 to 0.6 of the four highest measured constants, those of Nb₂O₅, SrTa₂O₆, LaLuO₃ and a bismuth borate.", "electronic_dielectric_constant": 3.09, "static_dielectric_constant": 10.1, "mean_born_charges_e": {"Al": 2.87, "Mg": 2.07, "O": -1.95, "Si": 3.26, "Zr": 4.62}}, "run_times": ["r²SCAN+rVV10 relaxation, perturbation theory with a field and Allen–Feldman sums in our DFT code (104 atoms): 421 s on 16 vCPUs (AMD EPYC)."]}